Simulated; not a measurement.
{"step": "CF2O* → CF2* + O*", "face": "Rh(211)", "about": "Part of a network of reactions for the thermal atomic layer deposition of Rh on itself. The slab was cut from the crystal at rev-vdW-DF2's lattice (a = 3.811 Å), and is 8.4 Å thick, with its lowest 50% of atoms held. It has (111) terraces three atoms wide, between (100) steps. In rev-vdW-DF2's tests of this slab with Cl, CO and an adatom, a finer k-mesh than the energies' moved an energy of adsorption by up to 0.02 eV (1.3%), a wider cell (where the site was the same) by 0.006 eV (0.4%), and more held layers by 0.03 eV (1.7%), where the percentages are of those energies' mean size. The clean slab has no moment in rev-vdW-DF2, but r²SCAN+rVV10 has a magnetic state that is 2 meV an atom lower, which isn't used.", "method": "Plane-wave PAW DFT in our DFT code. rev-vdW-DF2 made the structures and vibrations, from starts that learned potentials proposed, and r²SCAN+rVV10, optB88-vdW and RPBE are single points on those structures. optB88-vdW is close kin to rev-vdW-DF2, so their agreement shows little, and RPBE has no dispersion, so it binds large fragments too weakly. A star marks what is adsorbed. Each fragment is alone in its cell on a clean face, where a film that grows is crowded and rough. Energies are electronic, with no zero-point energy unless they say so. The slab is Rh72, with its lowest 36 atoms held, in a cell of 1.07 nm² by 25 Å, with a dipole correction. Its k-mesh is 2×2 shifted for structures and 3×3 for energies, which are extrapolated from a Gaussian smearing of 0.2 eV. Each energy had a search for lower electronic states. rev-vdW-DF2's also tested for a magnet, and the other methods have spin only where it found one. Wavenumbers are with the slab held still, so by the reduced mass the stretch of a bond to one of its atoms is too low, by up to about half where that atom is much the lighter. Reactants and products are each at their lowest found, and apart, from runs that aren't among those timed here. Free molecules and solids were relaxed in rev-vdW-DF2 too, in cells and meshes of their own, and each method has one cutoff for them and the slab. Atoms count as bonded within 1.22 times the sum of their covalent radii plus 0.1 Å, and hollows of different stacking aren't told apart.", "search": "The learned potential PET-MAD began 18 scans and 40 guesses with the bonds half made, and refined the lowest, which it also tried at 24 other places. Another learned potential climbed from 32 copies of the lowest tops. DFT tried 4 of the lowest paths, and a lower one may exist. Moves between sites and conformers are taken to be faster than the step. One calculator jumped between all these structures, which is the likely cause of any warning on its trajectory's energy.", "known_errors": ["Against 15 barriers of small molecules on Ru, Rh, Ir and NiAl, derived from measurements (three are those of functionals that match molecular beams, one of them RPBE), the mean absolute error was 0.41 eV (46% of the mean size) in rev-vdW-DF2, 0.50 (55%) in r²SCAN+rVV10, 0.35 (39%) in optB88-vdW and 0.16 (18%) in RPBE. On average rev-vdW-DF2 put the 7 from the gas 0.56 eV (77%) too low, the 5 splittings on the surface 0.29 eV (31%) too low and the 3 recombinations 0.28 eV (22%) too high. In rev-vdW-DF2, 29 differences between them of over 0.2 eV (0.87 on average) were 58% off, and 86% had the right sign. So rev-vdW-DF2 missed our pass mark (0.2 eV and 25%, with differences under 50% off and 85% right in sign). RPBE met it. Trends between faces are barely tested. No measured case had a halogen, a precursor or a large ligand, or was on Mo or a silicide.", "A random 162 steps were searched again on PET-MAD alone, about three times as hard and from another seed. In rev-vdW-DF2 its top was over 0.1 eV lower (about 14% of a typical barrier) in 24, and that much higher in 11. Only 10 of the lower ones were converged saddles that lead to the products, and those were at most 0.5 eV lower.", "As a test of the program alone, VASP made r²SCAN+rVV10 single points on the same structures for 1099 steps of smaller fragments without spin. Its barriers differed from our DFT code's by a mean 0.004 eV (0.6% of their mean size), and by at most 0.03."], "outcome": "The top is a saddle that was converged on DFT's forces, with a negative curvature along its mode. DFT relaxations from its two sides gave the structures before and after it. Those could stop at 0.05 eV/Å, so either may be a shelf and no true minimum.", "top_above_the_reactants_eV": {"rev-vdW-DF2": 0.87, "r²SCAN+rVV10": 0.98, "optB88-vdW": 0.85, "RPBE": 0.85, "range": "0.13 eV, 15% of their mean size (0.13 eV without RPBE)"}, "top_above_the_free_molecule_eV": {"rev-vdW-DF2": 0.0, "r²SCAN+rVV10": -0.18, "optB88-vdW": -0.05, "RPBE": 0.81, "range": "0.99 eV, 381% of their mean size (0.18 eV without RPBE)", "signs": "differ, but only by RPBE's"}, "reaction_energy_eV": {"rev-vdW-DF2": -0.23, "r²SCAN+rVV10": -0.14, "optB88-vdW": -0.23, "RPBE": -0.38, "range": "0.24 eV, 98% of their mean size (0.09 eV without RPBE)", "signs": "agree"}, "rates": {"about": "By transition-state theory, at kT/h over the highest in free energy of the top and the two sides, with no tunnelling, diffusion or count of equivalent paths. Where two fragments meet, a constant is per site, and is to be multiplied by both coverages. The adsorbate's atoms vibrate harmonically on a rigid slab, with imaginary modes and those under 50 cm⁻¹ raised to that, which understates the entropy of what is loosely bound.", "°C": [200, 300, 400], "forward": {"rev-vdW-DF2_zero_point_change_to_the_top_eV": -0.04, "rev-vdW-DF2_prefactor_over_the_top_at_300_°C_per_s": "8.8e+12", "log10_rate_constant_per_s": {"rev-vdW-DF2": [4.1, 5.7, 6.8], "r²SCAN+rVV10": [2.9, 4.7, 6.0], "optB88-vdW": [4.3, 5.8, 6.9], "RPBE": [4.3, 5.8, 6.9], "range": [1.4, 1.1, 0.9], "range_without_RPBE": [1.4, 1.1, 0.9]}}, "backward": {"rev-vdW-DF2_zero_point_change_to_the_top_eV": 0.0, "rev-vdW-DF2_prefactor_over_the_top_at_300_°C_per_s": "2.6e+12", "log10_rate_constant_per_s": {"rev-vdW-DF2": [0.7, 2.7, 4.2], "r²SCAN+rVV10": [0.4, 2.5, 4.0], "optB88-vdW": [0.9, 2.9, 4.3], "RPBE": [-0.7, 1.6, 3.2], "range": [1.6, 1.3, 1.1], "range_without_RPBE": [0.5, 0.4, 0.3]}}, "from_the_gas": {"about": "Of an ideal gas that is trapped at every collision, and then either leaves or takes this step, on 15 sites a nm².", "collisions_per_site_and_s_at_10_Pa": [9900.0, 9000.0, 8300.0], "log10_chance_per_collision": {"rev-vdW-DF2": [-4.3, -4.2, -4.1], "r²SCAN+rVV10": [-2.3, -2.6, -2.7], "optB88-vdW": [-3.7, -3.7, -3.7], "RPBE": [-12.9, -11.3, -10.1], "range": [10.6, 8.7, 7.4], "range_without_RPBE": [2.0, 1.6, 1.4]}}}, "in_rev-vdW-DF2": {"apart": {"CF2O*": "O to 2 Rh; C to 1 Rh", "CF2*": "C to 2 Rh", "O*": "O to 2 Rh"}, "along_the_path": {"before": {"eV_against_the_top_on_the_structures_mesh": -0.88, "parting_O1–C2_Å": 1.36, "bonded": "O to 2 Rh; C to 1 Rh"}, "top": {"eV_against_the_top_on_the_structures_mesh": 0.0, "parting_O1–C2_Å": 2.09, "bonded": "O to 2 Rh; C to 1 Rh"}, "after": {"eV_against_the_top_on_the_structures_mesh": -0.37, "parting_O1–C2_Å": 3.29, "bonded": "O to 2 Rh; C to 1 Rh"}}, "at_the_top": {"bonds_to_the_slab_Å": {"O1–Rh(s)": [1.96, 1.96], "C2–Rh(s)": [1.93]}, "own_bonds_Å": {"C2–F3": 1.32, "C2–F4": 1.32}, "bader_charge_e": -0.73, "bader_charges_e": {"O1": -0.73, "C2": 1.27, "F3": -0.64, "F4": -0.64}, "work_function_eV": {"clean": 5.15, "with_it": 5.41}, "d_band_centre_of_the_bonded_atoms_when_clean_eV": -1.69, "largest_move_of_a_slab_atom_Å": 0.16, "wavenumbers_cm-1": "355i 69 108 144 265 269 367 374 554 640 1094 1122", "structure_Å": "O1 0.00 0.00 1.46; C2 -1.32 -1.61 1.34; F3 -2.29 -1.12 2.09; F4 -0.64 -2.46 2.09; Rh(s) -0.85 1.09 0.07; Rh(s) 1.23 -0.62 0.07; Rh(s) -1.25 -1.53 -0.58"}}, "notes": ["No barrier was sought between the gas and its adsorbed state."], "run_times": ["a search for a fragment's poses with the learned potential PET-MAD (76 atoms): 484 s on 16 vCPUs (AMD EPYC).", "a search for a step's saddles with the learned potential PET-MAD (76 atoms): 575 s on 16 vCPUs (Intel Xeon).", "rev-vdW-DF2 search for a saddle and its ends in our DFT code, with the learned potential PET-MAD choosing the steps, 2 runs (76 atoms): 529 to 652 s each on 16 vCPUs (AMD EPYC, Intel Xeon).", "rev-vdW-DF2 relaxation of a slab in our DFT code (72 atoms): 34 s on 16 vCPUs (AMD EPYC).", "rev-vdW-DF2 single point on a slab in our DFT code, with a search for lower electronic states, 3 runs (72 to 76 atoms): 25 to 783 s each on 16 vCPUs (AMD EPYC).", "r²SCAN+rVV10 single point on a slab in our DFT code, with a search for lower electronic states, 2 runs (72 to 76 atoms): 122 to 221 s each on 16 vCPUs (AMD EPYC, Intel Xeon).", "optB88-vdW single point on a slab in our DFT code, with a search for lower electronic states, 2 runs (72 to 76 atoms): 38 to 80 s each on 16 vCPUs (AMD EPYC, Intel Xeon).", "RPBE single point on a slab in our DFT code, with a search for lower electronic states, 2 runs (72 to 76 atoms): 29 to 136 s each on 16 vCPUs (AMD EPYC, Intel Xeon).", "searches for saddles and their ends with a learned potential, and not DFT (76 atoms): 8 s on one shared H100.", "rev-vdW-DF2 force constants of an adsorbate by finite differences in our DFT code (76 atoms): 1,343 s on 16 vCPUs (Intel Xeon)."]}